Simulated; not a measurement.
{"formula": "NaAlH3", "space_group": "Imm2", "property": "Bader charges", "method": {"name": "r²SCAN, with Bader's analysis of the density", "program": "our DFT code", "known_error": "In our tests on over 100 crystals, our DFT code's and VASP's mean charges of an element differed by 0.01 e in the median, and by about 0.3 e at most, in perchlorates, where our DFT code's match a calculation with all the electrons."}, "notes": ["A Bader charge is not an oxidation state: in a salt it's usually smaller, and in an alloy it also counts how the atoms share the space.", "Our own script averages the atoms' charges, and gives any maximum of the density on a bond between two like atoms of a non-metal or metalloid to those atoms.", "The remaining notes are on the crystal's structure and ground state.", "The gap in r²SCAN is typically 20 to 30% too narrow, by our tests."], "caution": "Some of these results are doubtful; see the notes after them.", "values": {"mean_charges_e": {"Na": 0.87, "Al": null, "H": -0.81}, "mean_basin_volumes_Å3": {"Na": 10.2, "Al": 9.4, "H": 15.7}, "electrons_outside_the_atoms_per_formula_unit": null}, "structure": {"cell": {"a": 6.821, "b": 9.275, "c": 4.544}, "sites": [["Na", "4d", 0, 0.1847, 0], ["Al", "4c", 0.308, 0, 0.4277], ["H", "4c", 0.2077, 0, 0.1006], ["H", "8e", 0.2145, 0.1468, 0.5754]], "relaxed_in": "r²SCAN", "starting_structure": "a calculated one from the Alexandria database"}, "ground_state": {"method": "r²SCAN", "program": "our DFT code", "energy_above_hull_meV_per_atom": 55, "magnetic_order": "none"}, "notes_on_the_results": {"notes": ["The density has maxima away from the nuclei, whose 0.42 electrons per formula unit belong to no atom.", "Some are so faint that a small change of the density could remove them. Al has +1.98 e with them and about +1.55 without, so its charge is not settled.", "The basins leave out 7% of the cell, where the density is under 0.001 electrons per bohr³ or belongs to no atom."]}, "run_times": {"this_property": ["Our DFT code, r²SCAN single point with Bader charges (10 atoms, 256 k-points): 20 s on 4 vCPUs (Intel Xeon)."]}}